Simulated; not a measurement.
{"formula": "TlLa5Te4", "space_group": "I4/m", "property": "electric field gradients and quadrupole couplings", "method": {"name": "r²SCAN+rVV10", "program": "dft", "known_error": "In our tests on 74 crystals, 83 quadrupole couplings of various elements lay typically 10% from the measured ones, and within 25% four times in five, though small ones can be far off."}, "notes": ["The gradients are for atoms at rest. Vzz is the tensor's principal value of largest size. A coupling is the size of eQVzz/h, for the isotope's tabulated quadrupole moment Q (Stone, IAEA, INDC(NDS)-0833, 2021). A site's number counts its element's sites in the structure's order.", "Spin–orbit coupling is left out, which can move the gradients at and beside Tl and Te. In our tests it moved some heavy elements' by next to nothing, and Bi's in Bi₂Se₃ by over half.", "We haven't compared a gradient at Tl with measurement, so the known error doesn't cover it."], "caution": "Some of these results are doubtful; see the notes after them.", "structure": {"cell": {"a": 10.266, "c": 6.476}, "sites": [["Tl", "2a", 0, 0, 0], ["La", "2b", 0, 0, 0.5], ["La", "8h", 0.099, 0.2953, 0], ["Te", "8h", 0.1985, 0.5983, 0]], "relaxed_in": "r²SCAN+rVV10", "starting_structure": "a calculated one from the Alexandria database"}, "values": {"sites": {"Tl": {"Vzz_1e21_V_per_m2": 8.65, "asymmetry": 0.0}, "La1": {"Vzz_1e21_V_per_m2": -6.62, "asymmetry": 0.0, "Vzz_axis": "along c (towards a neighbouring Tl)", "isotope": "139La", "quadrupole_coupling_size_MHz": 33.0, "highest_NQR_line_MHz": 7.06}, "La2": {"Vzz_1e21_V_per_m2": -4.22, "asymmetry": 0.12, "Vzz_axis": "at right angles to c (along its bonds to Te and Tl)", "isotope": "139La", "quadrupole_coupling_size_MHz": 21.0, "highest_NQR_line_MHz": 4.49}, "Te": {"Vzz_1e21_V_per_m2": 2.74, "asymmetry": 0.47}}}, "ground_state": {"method": "r²SCAN+rVV10", "program": "dft", "energy_above_hull_meV_per_atom": 0, "magnetic_order": "none"}, "notes_on_the_results": {"notes": ["At Tl and Te, a coarser mesh of k-points may change the gradient by up to a quarter, or by 0.04 × 10²¹ V/m² where it is small."]}, "run_times": {"this_property": ["r²SCAN+rVV10 single point with electric field gradients, 2 runs (10 atoms): 21 s (640 k-points) and 38 s (1,215 k-points) on 16 vCPUs (Intel Xeon)."]}}